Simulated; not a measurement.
{"formula": "RbTlSiS3", "space_group": "C2/m", "property": "spin–orbit splittings at the band edges", "method": {"name": "r²SCAN with spin–orbit coupling", "program": "dft", "known_error": "In our tests on 11 semiconductors with no atom heavier than tellurium, r²SCAN's split-off energies were typically 5% under the measured ones (in Carrier and Wei, arXiv:cond-mat/0403409), while its gaps are usually too narrow, and its spin splittings have had only one test against measurement (Sakano et al., arXiv:1205.3005)."}, "notes": ["The bands, and so the gap, were made self-consistent with spin–orbit coupling, with no atom moved.", "The crystal has an inversion, which with time reversal keeps every level twofold, so no band's spins are split.", "Coordinates of k are in the reciprocal axes of the conventional cell.", "The remaining notes are on the crystal's structure and ground state.", "The gap in r²SCAN+rVV10 is typically 20 to 30% too narrow, by our tests."], "values": {"r²SCAN_gap_without_the_coupling_eV": 2.71, "r²SCAN_gap_with_the_coupling_eV": 2.64, "valence_top_at": "zone-boundary point k = (0.5, 0.5, 0)", "conduction_bottom_at": "near k = (0, 0, 0.42)", "valence_spin_splitting_meV": 0, "valence_spin_splitting_coefficient_α_eV_Å": 0, "conduction_spin_splitting_meV": 0, "conduction_spin_splitting_coefficient_α_eV_Å": 0}, "structure": {"cell": {"a": 12.857, "b": 6.721, "c": 9.374, "beta": 124.86}, "sites": [["Rb", "4i", 0.2045, 0, 0.8216], ["Tl", "4i", 0.3997, 0, 0.6097], ["Si", "4i", 0.1133, 0, 0.1813], ["S", "4g", 0, 0.2399, 0], ["S", "4i", 0.1101, 0, 0.4007], ["S", "4i", 0.2957, 0, 0.237]], "relaxed_in": "r²SCAN+rVV10", "starting_structure": "a calculated one, made by putting other elements into a structure from the Materials Project or the Crystallography Open Database and relaxing it with the learned potential PET-OMat"}, "ground_state": {"method": "r²SCAN+rVV10", "program": "dft", "energy_above_hull_meV_per_atom": 0, "magnetic_order": "none"}, "notes_on_the_results": {"notes": ["Without the coupling, neither edge is a threefold level that lies clear of the other bands, so no split-off energy is given."]}, "run_times": {"this_property": ["r²SCAN single point, 2 runs (12 atoms): 6 s (36 k-points) and 11 s (120 k-points) on 4 vCPUs.", "r²SCAN single point with band energies (12 atoms, 36 k-points, bands at 77 k-points): 6 s on 16 vCPUs (AMD EPYC).", "r²SCAN single point with band energies (12 atoms, 36 k-points, bands at 24 k-points): 23 s on 4 vCPUs (Intel Xeon).", "r²SCAN+SOC single point with band energies (12 atoms, 36 k-points, with a search for the band edges over many further k-points): 7 s on 16 vCPUs (AMD EPYC).", "Together these used 6.1 vCPU-minutes."]}}